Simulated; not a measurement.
{"material": "amorphous La₀.₉Ti₀.₁O₁.₅₅ on 4H-SiC", "family": "amorphous insulators on GaN and silicon carbide", "design": {"channel": "4H-SiC", "host": "La", "guest": "Ti", "share": 0.1, "nitrogen": 0}, "what": "one cell of amorphous La₀.₉Ti₀.₁O₁.₅₅", "formula": "La32Ti4O56", "method": "Quenched from the melt with the learned potential PET-MAD, which also gave the vibrations, and relaxed with its cell in r²SCAN (our DFT code). The gap with vibrations is from one snapshot, so its difference from the gap at rest is noisy. A gap is at Γ. It passes over one filled level for every 20 anions, and up to as many empty ones that are spread over fewer than ten atoms. The optical permittivity is from r²SCAN in VASP.", "check_against_measurements": {"summary": "Barriers for holes were compared with 18 photoemission values from three groups, mostly of simple oxides on GaN. A change of insulator within one group's values was 0.63 eV off, against 1.03 eV for predicting no change, but among the metal oxides alone it was hardly better than predicting no change. Barriers for electrons failed the same check (1.6 eV off, no better than no change), and oxynitrides, the interface's own dipole and the other properties are unchecked.", "properties": {"barrier for holes": {"bar": "missed, with an error in a change of 0.63 eV, where 0.5 was allowed and predicting no change gives 1.03", "least_change_taken_as_resolved": "0.65 eV"}}, "failed": {"barrier for electrons": "an error in a change of 1.63 eV, against a bar of 0.50 and 1.60 for predicting no change"}}, "known_limit": "Against 12 measured cases on GaN and SiC, ten of this method's conduction edges were within about 0.8 eV, as often high as low. MgO's was about 3 eV too low, and that of an oxide of Al and Ti 1.5 eV too high. So a change in the barrier for electrons between insulators was no better than predicting none.", "caveats": ["By our own rule, a cell is partly crystallised if its cations' strongest Bragg peak is over half a perfect crystal's. Glassy ones have 0.15 to 0.4 of it, and some lie between.", "The hybrid's gaps of these glasses can miss those of real films by about 2 eV either way. Silica's is 9.9 eV against a measured 8.9 (Afanas'ev and Stesmans, 2000), and MgO's barriers on GaN are 2.3 eV for holes and 0.1 for electrons, against a measured 1.2 and 2.8 (Supardan and colleagues, 2019)."], "quench_ps": 14.1, "partly_crystallised": false, "density_g_cm3": 6.016, "optical_permittivity_zz": 4.348, "gap_ev": {"r2scan": 3.795, "hse06": 4.812, "dielectric_dependent_pbe0": 5.379, "dielectric_dependent_pbe0_with_vibrations": 5.077}, "cations": {"La": {"anions_around": 6.688, "median_bond_angstrom": 2.473}, "Ti": {"anions_around": 4.5, "median_bond_angstrom": 1.844}}, "largest_force_left_ev_angstrom": 0.024, "structure_from_learned_potential": {"lattice_angstrom": [[11.454, 0.0, 0.0], [0.0, 11.454, 0.0], [0.0, 0.0, 11.454]], "sites_fractional": [["La", 0.6314, 0.5817, 0.98], ["O", 0.306, 0.0019, 0.8774], ["O", 0.6411, 0.4858, 0.1797], ["La", 0.1766, 0.8948, 0.0017], ["La", 0.7862, 0.3398, 0.1528], ["O", 0.8091, 0.4559, 0.3997], ["La", 0.5962, 0.0831, 0.3186], ["O", 0.8526, 0.0816, 0.7843], ["O", 0.432, 0.9506, 0.3679], ["O", 0.4251, 0.2015, 0.6007], ["O", 0.6567, 0.9757, 0.5134], ["La", 0.0495, 0.7731, 0.2385], ["O", 0.1142, 0.7054, 0.0516], ["O", 0.9393, 0.1876, 0.2669], ["La", 0.0303, 0.5623, 0.4723], ["La", 0.4605, 0.3751, 0.1622], ["O", 0.7333, 0.9104, 0.2798], ["La", 0.4734, 0.3823, 0.7732], ["La", 0.0816, 0.3859, 0.2158], ["O", 0.2724, 0.305, 0.7756], ["O", 0.7586, 0.9616, 0.0112], ["La", 0.1065, 0.432, 0.7384], ["O", 0.2403, 0.8908, 0.2109], ["O", 0.6098, 0.242, 0.82], ["O", 0.9193, 0.714, 0.3864], ["O", 0.9758, 0.2754, 0.6682], ["O", 0.8653, 0.7469, 0.1351], ["La", 0.234, 0.9148, 0.4485], ["La", 0.438, 0.8133, 0.1899], ["La", 0.5949, 0.1189, 0.9882], ["La", 0.8555, 0.9092, 0.4659], ["Ti", 0.9803, 0.1132, 0.6927], ["O", 0.9328, 0.5121, 0.1789], ["O", 0.1588, 0.5828, 0.2996], ["La", 0.8807, 0.2773, 0.4737], ["O", 0.4719, 0.4897, 0.6056], ["O", 0.5063, 0.9952, 0.1325], ["La", 0.0545, 0.7792, 0.7104], ["La", 0.3299, 0.0937, 0.1986], ["La", 0.3244, 0.6327, 0.6064], ["O", 0.3897, 0.4535, 0.3665], ["O", 0.8897, 0.0904, 0.5552], ["O", 0.3862, 0.607, 0.1752], ["La", 0.7899, 0.3339, 0.8179], ["O", 0.6288, 0.7541, 0.1156], ["O", 0.0089, 0.9624, 0.1418], ["O", 0.5838, 0.9954, 0.8082], ["O", 0.7199, 0.3443, 0.6198], ["O", 0.2087, 0.48, 0.5662], ["La", 0.626, 0.1413, 0.6329], ["La", 0.7634, 0.6218, 0.2916], ["Ti", 0.3185, 0.5851, 0.3136], ["O", 0.3568, 0.7786, 0.9913], ["O", 0.7844, 0.6922, 0.8748], ["O", 0.6511, 0.4946, 0.7986], ["O", 0.2564, 0.4024, 0.125], ["O", 0.9638, 0.5726, 0.6763], ["La", 0.269, 0.0999, 0.7172], ["La", 0.218, 0.2651, 0.9686], ["La", 0.7432, 0.6178, 0.6689], ["La", 0.9414, 0.6043, 0.9892], ["O", 0.0072, 0.8825, 0.8793], ["O", 0.146, 0.739, 0.5286], ["O", 0.3592, 0.8734, 0.6266], ["O", 0.2199, 0.634, 0.7807], ["O", 0.4008, 0.2144, 0.0367], ["O", 0.595, 0.7618, 0.7058], ["O", 0.133, 0.1513, 0.1205], ["O", 0.0346, 0.9466, 0.366], ["O", 0.075, 0.3624, 0.4106], ["O", 0.0938, 0.4485, 0.9417], ["La", 0.9429, 0.0758, 0.9803], ["La", 0.2902, 0.2991, 0.462], ["La", 0.7624, 0.8836, 0.8088], ["Ti", 0.0519, 0.0747, 0.2597], ["O", 0.1881, 0.1186, 0.3541], ["O", 0.6513, 0.6475, 0.4678], ["O", 0.0837, 0.1447, 0.8355], ["O", 0.1027, 0.0073, 0.6363], ["O", 0.6742, 0.225, 0.4316], ["O", 0.8013, 0.2159, 0.9921], ["La", 0.5368, 0.8198, 0.5094], ["La", 0.6036, 0.4217, 0.4653], ["O", 0.8628, 0.809, 0.6446], ["La", 0.4426, 0.8555, 0.8184], ["O", 0.7959, 0.4582, 0.9833], ["La", 0.2709, 0.5835, 0.9912], ["Ti", 0.7492, 0.8562, 0.1311], ["O", 0.6208, 0.2288, 0.165], ["O", 0.4171, 0.2262, 0.3171], ["O", 0.3669, 0.712, 0.3981], ["O", 0.4504, 0.4793, 0.9566]]}, "structure_after_r2scan": {"lattice_angstrom": [[11.296, 0.145, 0.263], [0.145, 11.419, -0.017], [0.263, -0.017, 11.847]], "sites_fractional": [["La", 0.6299, 0.6007, 0.943], ["O", 0.3077, 0.009, 0.8798], ["O", 0.6307, 0.4625, 0.2629], ["La", 0.1807, 0.8919, 0.9963], ["La", 0.7768, 0.3238, 0.1691], ["O", 0.807, 0.4921, 0.4651], ["La", 0.596, 0.0881, 0.3118], ["O", 0.8521, 0.0894, 0.7846], ["O", 0.4135, 0.961, 0.3621], ["O", 0.4154, 0.2288, 0.5876], ["O", 0.6441, 0.9942, 0.499], ["La", 0.0511, 0.7755, 0.2341], ["O", 0.1128, 0.7009, 0.0458], ["O", 0.9446, 0.1985, 0.2625], ["La", 0.025, 0.5644, 0.4802], ["La", 0.4604, 0.377, 0.1586], ["O", 0.7264, 0.9112, 0.2738], ["La", 0.4913, 0.3842, 0.7508], ["La", 0.0844, 0.3758, 0.2283], ["O", 0.2898, 0.3119, 0.7888], ["O", 0.7632, 0.9527, 0.0134], ["La", 0.1097, 0.4189, 0.7412], ["O", 0.2394, 0.8938, 0.1901], ["O", 0.614, 0.2413, 0.8263], ["O", 0.9263, 0.714, 0.3834], ["O", 0.9582, 0.2853, 0.6682], ["O", 0.867, 0.7376, 0.1503], ["La", 0.2058, 0.9309, 0.4612], ["La", 0.4361, 0.8073, 0.1782], ["La", 0.5931, 0.1129, 0.9867], ["La", 0.8396, 0.8926, 0.4667], ["Ti", 0.983, 0.1286, 0.6885], ["O", 0.9179, 0.4851, 0.201], ["O", 0.1523, 0.5863, 0.3034], ["La", 0.8753, 0.2789, 0.4728], ["O", 0.508, 0.5284, 0.5983], ["O", 0.5098, 0.9885, 0.1327], ["La", 0.0397, 0.7435, 0.7329], ["La", 0.3306, 0.0913, 0.1981], ["La", 0.3203, 0.6295, 0.5982], ["O", 0.372, 0.4536, 0.3689], ["O", 0.8806, 0.0897, 0.564], ["O", 0.3834, 0.6009, 0.171], ["La", 0.794, 0.3318, 0.836], ["O", 0.6335, 0.7435, 0.1135], ["O", 0.9989, 0.9631, 0.1385], ["O", 0.5914, 0.9881, 0.8067], ["O", 0.688, 0.3057, 0.6019], ["O", 0.2123, 0.47, 0.5721], ["La", 0.6701, 0.1177, 0.6562], ["La", 0.7608, 0.6174, 0.3081], ["Ti", 0.3135, 0.5869, 0.31], ["O", 0.3646, 0.7713, 0.9831], ["O", 0.8312, 0.6867, 0.886], ["O", 0.6748, 0.4851, 0.7834], ["O", 0.2545, 0.4, 0.1196], ["O", 0.9648, 0.5595, 0.6772], ["La", 0.2856, 0.1119, 0.7177], ["La", 0.2248, 0.2617, 0.9702], ["La", 0.7348, 0.6108, 0.6374], ["La", 0.9381, 0.5837, 0.014], ["O", 0.0171, 0.8944, 0.8675], ["O", 0.1385, 0.7484, 0.5511], ["O", 0.3622, 0.8806, 0.6293], ["O", 0.2217, 0.6244, 0.7772], ["O", 0.4022, 0.21, 0.0415], ["O", 0.6113, 0.7348, 0.7803], ["O", 0.1347, 0.1419, 0.1119], ["O", 0.0263, 0.9488, 0.3606], ["O", 0.0658, 0.3649, 0.4183], ["O", 0.0896, 0.4442, 0.9391], ["La", 0.947, 0.0713, 0.9712], ["La", 0.2747, 0.2873, 0.4577], ["La", 0.7727, 0.8683, 0.8223], ["Ti", 0.0464, 0.0736, 0.2481], ["O", 0.1767, 0.1241, 0.3387], ["O", 0.68, 0.7261, 0.4696], ["O", 0.0825, 0.1622, 0.8192], ["O", 0.1303, 0.0701, 0.6034], ["O", 0.7096, 0.243, 0.3674], ["O", 0.8075, 0.2132, 0.9973], ["La", 0.5137, 0.8455, 0.4881], ["La", 0.5794, 0.3896, 0.4503], ["O", 0.8551, 0.8036, 0.6451], ["La", 0.4432, 0.8537, 0.813], ["O", 0.7682, 0.46, 0.0027], ["La", 0.2737, 0.5765, 0.9821], ["Ti", 0.7497, 0.8495, 0.1334], ["O", 0.6103, 0.222, 0.1516], ["O", 0.4215, 0.2318, 0.3147], ["O", 0.3622, 0.7135, 0.3894], ["O", 0.4591, 0.4822, 0.9392]]}, "run_times": ["r²SCAN and HSE06 on the channel's crystal in our DFT code (8 atoms): 8 s on 16 vCPUs (Intel Xeon).", "melt, quench and vibrations of the glass with PET-MAD, 6 runs (92 atoms): 1,781 to 1,910 s each on 4 vCPUs (AMD EPYC).", "r²SCAN relaxation of the glass in our DFT code, 6 runs (92 atoms): 167 to 620 s each on 16 vCPUs (AMD EPYC).", "levels of the glass in our DFT code, once with HSE06 and twice with dielectric-dependent PBE0, 6 runs (92 atoms): 241 to 458 s each on 16 vCPUs (AMD EPYC, Intel Xeon).", "melt and quench of the insulator on the channel with PET-MAD, 10 runs (264 atoms): 790 to 2,253 s each on 16 vCPUs (AMD EPYC, Intel Xeon).", "r²SCAN relaxation of the stack in our DFT code, 10 runs (360 atoms): 262 to 537 s each on 16 vCPUs (Intel Xeon)."]}